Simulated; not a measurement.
{"formula": "Sr2ScRuO6", "space_group": "C2/m", "property": "lattice thermal conductivity", "of": {"temperature_K": 300}, "method": {"name": "harmonic phonons by finite displacements in r²SCAN", "program": "Our DFT code for the forces and phonopy 4.13 for the interpolation, with our own scripts for the force constants and sums", "known_error": "In our tests of r²SCAN, 11 of 136 crystals with a measured structure had an imaginary mode, and in 7 crystals whose lowest mode was at 20i to 73i cm⁻¹, VASP's lay within 9 cm⁻¹ of it."}, "notes": ["Its magnetic state has less symmetry than its space group, as has any distortion that comes with it, which can split modes, and where it makes two kinds of one named point, the softer is listed.", "Wavevectors q are in the reciprocal axes of the conventional cell.", "The remaining notes are on the crystal's structure and ground state.", "r²SCAN can choose the wrong magnetic order, or give one to a crystal that really has none."], "caution": "Some of these results are doubtful; see the notes after them.", "structure": {"cell": {"a": 9.744, "b": 5.624, "c": 5.665, "beta": 125.4}, "sites": [["Sr", "4i", 0.2494, 0, 0.7463], ["Sc", "2a", 0, 0, 0], ["Ru", "2d", 0, 0.5, 0.5], ["O", "4i", 0.2583, 0, 0.2051], ["O", "8j", 0.0279, 0.2572, 0.2866]], "relaxed_in": "r²SCAN", "starting_structure": "a calculated one, made by putting other elements into a structure from the Materials Project or the Crystallography Open Database and relaxing it with the learned potential PET-OMat"}, "values": {"conductivity_W_per_m_K": null}, "ground_state": {"method": "r²SCAN", "program": "our DFT code", "energy_above_hull_meV_per_atom": 0, "magnetic_order": "antiferromagnetic"}, "notes_on_the_results": {"notes": ["No conductivity was calculated, since the Boltzmann equation needs every phonon to be real.", "There are imaginary modes at 1 of the 8 wavevectors that were calculated. The lowest calculated mode is 36i cm⁻¹ at the zone-boundary point q = (1, 0, 0). It has 62% of its kinetic energy on O and 38% on Sr. O moves furthest. So the crystal would distort at 0 K, unless zero-point motion prevents it. Heat can make such a structure stable, which harmonic phonons can't show.", "The remaining notes are on the crystal's structure and ground state.", "In its magnetic order, a distortion shifts atoms by up to 0.05 Å, which is averaged out in the structure that is given.", "Without a U, the gap in r²SCAN of a compound with moments on an open d shell can be several times too narrow.", "The ground state leaves out spin–orbit coupling, which is strong on Ru, and can change or remove the moments, and with them the order and any gap."]}, "run_times": {"this_property": ["Our DFT code, r²SCAN single point, 151 runs (spin-polarised): from 17 s (20 atoms, 240 k-points) to 2.4 min (40 atoms, 120 k-points) on 16 vCPUs, summing to 2.6 h.", "Our DFT code, PBEsol+U single point (20 atoms, 36 k-points, spin-polarised): 16 s on 4 vCPUs (AMD EPYC).", "Our DFT code, PBEsol+U single point, 2 runs (20 atoms, spin-polarised): 20 s (192 k-points) and 23 s (150 k-points) on 16 vCPUs (AMD EPYC).", "Our DFT code, PBEsol+U relaxation (20 atoms, 72 k-points, spin-polarised, 5 steps): 14 s on 16 vCPUs (AMD EPYC).", "Our DFT code, PBEsol+U single point with band energies, 2 runs (20 atoms, 150 k-points, spin-polarised): 22 s (bands at 74 k-points) and 34 s (bands at 276 k-points) on 16 vCPUs (AMD EPYC).", "Our DFT code, PBEsol+U DFPT permittivity and Born charges with their ground state (20 atoms, 96 k-points, further k-points of its own for the field's response, spin-polarised): 85 s on 16 vCPUs (AMD EPYC).", "phonopy, phonon spectrum and thermal properties from given force constants (10 atoms): 5 s on 4 vCPUs (Intel Xeon).", "phonopy, phonon density of states from given force constants (10 atoms): 3 s on 4 vCPUs (Intel Xeon).", "Together these used 43 vCPU-hours."]}}